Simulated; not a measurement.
{"formula": "Rb2HfBr4Cl2", "space_group": "C2/m", "property": "orbital make-up of the electronic states", "method": {"name": "r²SCAN+rVV10, with Löwdin's projections of the states", "program": "our DFT code", "known_error": "In our tests on 61 crystals, our DFT code and VASP agreed within 0.05 eV on a centre and 1 point on a share nine times in ten, but another choice of orbitals often changes a share by 10 to 60% of itself, and typically moves a centre by 0.1 eV, or by 0.3 for an early metal's d and 0.7 for a metal's p."}, "notes": ["Our DFT code projects the states on free atoms' orbitals, made orthogonal by Löwdin's method, and our own script averages over energy, so counts and shares are approximate.", "A shell's centre is the mean energy of the middle 80% of its filled states, over all its element's atoms, and its marks are the means around their 10% and 90% points. Its count includes its share of the bonds, so a formally empty shell has one too.", "Energies are from the valence-band top, and states are counted down to −17 eV. A shell may have gaps between its marks, so its centre is a mean and needn't be a level. Weight in a distant band can pull a mark far out, and the centre too.", "The shares of the highest filled and the lowest empty state are means over any states that are degenerate with them. Those within 0.3 eV can differ, since a flatter band nearby can outweigh that state.", "The rest of the states lies in shells that aren't named, such as most elements' outer s, or in no orbital, as between the atoms. Most metals' empty p shells aren't projected on, so their neighbours' counts and shares take in part of that weight.", "These states are calculated without spin–orbit coupling, which would split Br 4p, Hf 5d and Rb 4p.", "The remaining notes are on the crystal's structure and ground state.", "The gap of a halide in r²SCAN+rVV10 is typically 25 to 35% too narrow, by our tests."], "structure": {"cell": {"a": 12.588, "b": 7.437, "c": 7.541, "beta": 127.01}, "sites": [["Rb", "4i", 0.2486, 0, 0.7651], ["Hf", "2a", 0, 0, 0], ["Br", "8j", 0.0187, 0.2479, 0.2636], ["Cl", "4i", 0.2409, 0, 0.2076]], "relaxed_in": "r²SCAN+rVV10", "starting_structure": "a calculated one from the Alexandria database"}, "values": {"filled_shells": {"Rb 4p": {"electrons_per_atom": 6.0, "centre_eV": -9.21, "lower_mark_eV": -9.2, "upper_mark_eV": -9.2}, "Hf 5d": {"electrons_per_atom": 2.5, "centre_eV": null, "lower_mark_eV": null, "upper_mark_eV": -1.9}, "Br 4p": {"electrons_per_atom": 5.5, "centre_eV": -1.39, "lower_mark_eV": -2.8, "upper_mark_eV": -0.4}, "Cl 3p": {"electrons_per_atom": 5.5, "centre_eV": -1.97, "lower_mark_eV": -3.2, "upper_mark_eV": -0.6}}, "shares_within_0.3_eV_of_the_valence_band_top_percent": {"Br 4p": 96, "Cl 3p": 3, "the rest": 1}, "shares_within_0.3_eV_of_the_conduction_band_bottom_percent": {"Hf 5d": 76, "Br 4p": 12, "Cl 3p": 3, "the rest": 8}, "shares_of_the_highest_filled_state_percent": {"Br 4p": 100}, "shares_of_the_lowest_empty_state_percent": {"Hf 5d": 76, "Br 4p": 16, "the rest": 8}}, "ground_state": {"method": "r²SCAN+rVV10", "program": "our DFT code", "energy_above_hull_meV_per_atom": 1, "magnetic_order": "none"}, "notes_on_the_results": {"notes": ["Part of Hf 5d lies far down, among the s bands, which pull its lower mark down to −12.9 eV, and can pull its centre too, which comes out at −3.42 eV, so neither is given as a value.", "The highest energy at which Rb 4p holds most of the states is −9.13 eV, and the next band begins 5.05 eV above that."]}, "run_times": {"this_property": ["Our DFT code, r²SCAN+rVV10 single point with density of states (9 atoms, 5×5×5 k-mesh, 11×11×11 k-mesh for the density of states): 24 s on 16 vCPUs (AMD EPYC)."]}}